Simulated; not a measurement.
{"formula": "Ca3Au8Sn", "space_group": "R3m", "property": "optical response and colour of a metal", "method": {"name": "r²SCAN", "program": "dft", "known_error": "In our tests on 21 metals, its reflectance near 633 nm missed the measured one by 4 percentage points in the median, but by 19 to 28 in copper, TiN and AuAl₂, and in an earlier test by 38 in VN."}, "notes": ["The spectrum is that of independent particles, without local fields or spin–orbit coupling. The free electrons' damping isn't calculated, but taken as 0.1 eV. The transitions between bands are smeared by 0.1 eV, and their lifetimes, which would smooth peaks and dips, are left out.", "A reflectance is a flat surface's at normal incidence, and the colour is that of its mirror reflection in daylight. They and ε are means over polarisations. The film is free-standing and has that mean ε, and the sunlight is AM1.5G. The sphere is far smaller than the wavelength, and a value for a range is a mean over photon energy.", "r²SCAN puts the filled d bands of Au too high, so any transitions from them begin too low, in a true metal by some tenths of an eV.", "The lowest plasmon is taken as the first energy at which ε₁ rises through zero with an ε₂ under 2, or under 5 if that zero is sharp. The strongest peak of energy loss can lie far higher. Over 8 eV ε₁ often grazes zero, so the plasmon can be many eV wide, and another zero could have counted. Its energy hasn't been tested against measurement."], "values": {"unscreened_plasma_energy_of_free_electrons_eV": 3.04, "least_unscreened_plasma_energy_over_polarisations_eV": 2.93, "polarisation_of_plasmon_and_onset": "none, as they are those of the mean ε", "lowest_plasmon_eV": 9.3, "interband_onset_eV": null, "reflectance_percent": {"450 nm": 54, "550 nm": 55, "633 nm": 65, "650 nm": 66}, "permittivity_at_633_nm": {"ε1": -9.4, "ε2": 13}, "interband_ε2": {"0.5 eV": 137, "0.75 eV": 82, "1 eV": 47, "1.25 eV": 37, "1.5 eV": 23, "2 eV": 12, "3 eV": 8.9, "5 eV": 5.1}, "plasmonic_quality_−ε1/ε2_at_633_nm": 0.73, "colour_CIELAB": {"L*": 81, "a*": 4, "b*": 4, "C*": 5}, "sunlight_absorbed_by_an_opaque_piece_percent": 33, "daylight_through_a_10_nm_film_percent": 33, "width_of_hyperbolic_range_eV": 0.0, "absorption_of_a_small_sphere_in_water_um2_per_um3": {"400 to 700 nm": 23, "700 to 1350 nm": 3.9}, "mean_interband_ε2_from_800_to_2500_nm": 58}, "structure": {"cell": {"a": 5.593, "c": 27.901}, "sites": [["Ca", "3a", 0, 0, 0], ["Ca", "3a", 0, 0, 0.129], ["Ca", "3a", 0, 0, 0.5147], ["Au", "3a", 0, 0, 0.3188], ["Au", "3a", 0, 0, 0.8186], ["Au", "9b", 0.1652, 0.8348, 0.404], ["Au", "9b", 0.1683, 0.8317, 0.9001], ["Sn", "3a", 0, 0, 0.6366]], "relaxed_in": "r²SCAN", "starting_structure": "a calculated one from the Alexandria database"}, "ground_state": {"method": "r²SCAN", "program": "dft", "energy_above_hull_meV_per_atom": 85, "magnetic_order": "none"}, "notes_on_the_results": {"notes": ["The free electrons' plasma energy is 3.04 eV (2.9 across c and 3.2 along c). The mean ε₁ first rises through zero at 0.20 eV, but with an ε₂ of 223 that is too damped to count as a plasmon. The lowest zero that is sharp, or has little loss, is the plasmon at 9.30 eV.", "The mean ε₂ of the transitions between bands is already over 1 at 0.3 eV, the lowest energy that is looked at, so no onset is given. A clear window, in which it stays under 1 just above the plasmon, is looked for only where the plasmon lies under 5 eV.", "At 633 nm, depending on the polarisation, it reflects 64% across c and 67% along c, a contrast of 3 points.", "The absorption of a small sphere of it in water has no strong, clear peak between 0.5 and 5 eV, but rises to 76 μm² per μm³ by 5 eV. The sphere's plasmon needs ε₁ near −3.5 and a small ε₂.", "From 0.41 eV to 0.46 eV, ε₁ is negative for one polarisation and positive for another. But to count as hyperbolic it has to be larger in size than ε₂ in both, and no such range is 0.05 eV wide. Within that stretch it comes nearest at 0.42 eV, where ε is 6.8 + 155i across c and −14 + 212i along c."]}, "run_times": {"this_property": ["r²SCAN single point with independent-particle optics (12 atoms, 256 k-points, 186 bands, k·p interpolation between the k-points): 4.1 min on 4 vCPUs (Intel Xeon)."]}}